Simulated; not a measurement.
{"formula": "BaCa2", "space_group": "C2/m", "property": "plasma frequency and Fermi velocity", "method": {"name": "r²SCAN", "program": "The DFT code and BoltzTraP2 26.3.1", "known_error": "In our tests on 28 metals, its plasma frequencies missed the measured ones by 13% in the median and were mostly too high, most of all in the magnets Fe and FeSn, at 1.7 and 2.6 times the measured."}, "notes": ["BoltzTraP2 interpolated the bands from 1594 irreducible k-points. The sums over the Fermi surface are at 300 K, without spin–orbit coupling. The plasma frequency is Drude's, unscreened. All electrons are taken to have one mean free path λ, which isn't calculated. Correlations that make electrons heavier are left out.", "These are the figures of the magnetic order that is given, and can change much with that order."], "caution": "The crystal's structure or ground state is in some doubt; see the notes after the results.", "values": {"plasma_frequency_eV": 1.55, "rms_fermi_velocity_1e5_m_per_s": 2.76, "resistivity_times_mean_free_path_1e-16_ohm_m2": 63.3, "lowest_plasma_frequency_eV": 1.18, "highest_plasma_frequency_eV": 2.09, "resistivity_times_mean_free_path_along_best_axis_1e-16_ohm_m2": 39.6, "resistivity_times_mean_free_path_along_worst_axis_1e-16_ohm_m2": 92.1}, "structure": {"cell": {"a": 15.544, "b": 4.17, "c": 9.662, "beta": 104.92}, "sites": [["Ba", "4i", 0.024, 0, 0.2938], ["Ca", "4i", 0.2973, 0, 0.3582], ["Ca", "4i", 0.3493, 0, 0.9685]], "relaxed_in": "r²SCAN", "starting_structure": "a calculated one from the Alexandria database"}, "ground_state": {"method": "r²SCAN", "program": "dft", "energy_above_hull_meV_per_atom": 0, "magnetic_order": "ferromagnetic", "kind_of_order_is_decided_in_this_method": false}, "notes_on_the_results": {"notes": ["The plasma frequency is 2.09 eV at 6° from [10−1], 1.23 at 21° from [101] and 1.18 along b, with a root mean square of 1.55.", "The resistivity times λ is 39.6 × 10⁻¹⁶ Ω m² at 6° from [10−1], 88.2 along b and 92.1 at 21° from [101], with a harmonic mean of 63.3.", "The mean plasma frequency is 1.23 eV for the majority spin and 0.95 eV for the minority spin, which add in squares. In these sums the two spins have 0.30 and 0.32 states per eV and atom, with root-mean-square velocities of 3.15 and 2.33 × 10⁵ m/s. With one relaxation time, the current's spin polarisation is 26%, in favour of the majority spin.", "The remaining notes are on the crystal's structure and ground state.", "DFT often gives a metal weak moments that the real one lacks, so this one's may not be real."]}, "run_times": {"this_property": ["r²SCAN single point with band energies, 7 runs (6 atoms, 375 k-points, spin-polarised): from 33 s (bands at 320 k-points) to 63 s (bands at 1,594 k-points) on 16 vCPUs, summing to 5.4 min.", "BoltzTraP2, band interpolation and Boltzmann transport, 4 runs (6 atoms): from 4 s (11 bands, 82 irreducible k-points) to 11 s (13 bands, 1,594 irreducible k-points) on 4 vCPUs (Intel Xeon), summing to 25 s.", "Together these used 89 vCPU-minutes."]}}